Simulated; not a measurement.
{"formula": "TlCuZrTe2S", "space_group": "Cmcm", "property": "optical response and colour of a metal", "method": {"name": "r²SCAN+rVV10", "program": "dft", "known_error": "In our tests on 21 metals, its reflectance near 633 nm missed the measured one by 4 percentage points in the median, but by 19 to 28 in copper, TiN and AuAl₂, and in an earlier test by 38 in VN."}, "notes": ["The spectrum is that of independent particles, without local fields or spin–orbit coupling. The free electrons' damping isn't calculated, but taken as 0.1 eV. The transitions between bands are smeared by 0.1 eV, and their lifetimes, which would smooth peaks and dips, are left out.", "A reflectance is a flat surface's at normal incidence, and the colour is that of its mirror reflection in daylight. They and ε are means over polarisations. The film is free-standing and has that mean ε, and the sunlight is AM1.5G. The sphere is far smaller than the wavelength, and a value for a range is a mean over photon energy. The dip is the lowest clear local minimum from 390 to 750 nm, and its place is only rough.", "The remaining notes are on the crystal's structure and ground state.", "r²SCAN+rVV10 puts Cu's and Ag's filled d levels too high, so such a compound's gap is typically 0.6 to 1.1 eV too narrow, and can close."], "caution": "Some of these results are doubtful; see the notes after them.", "structure": {"cell": {"a": 3.95, "b": 15.126, "c": 10.092}, "sites": [["Tl", "4c", 0, 0.2745, 0.25], ["Cu", "4c", 0, 0.5275, 0.25], ["Zr", "4a", 0, 0, 0], ["Te", "8f", 0, 0.3635, 0.5527], ["S", "4c", 0, 0.9474, 0.25]], "relaxed_in": "r²SCAN+rVV10", "starting_structure": "a calculated one from the Open Quantum Materials Database"}, "values": {"unscreened_plasma_energy_of_free_electrons_eV": null, "polarisation_of_plasmon_and_onset": "none, as they are those of the mean ε", "lowest_plasmon_eV": null, "interband_onset_eV": null, "reflectance_percent": {"450 nm": 39, "550 nm": 41, "633 nm": 42, "650 nm": 42}, "permittivity_at_633_nm": {"ε1": 14, "ε2": 13}, "dip_in_reflectance": {"wavelength_nm": 440, "reflectance_percent": 38}, "interband_ε2": {"0.5 eV": 17, "0.75 eV": 8.8, "1 eV": 4.4, "1.25 eV": 3.8, "1.5 eV": 6.8, "2 eV": 14, "3 eV": 12, "5 eV": 8.5}, "colour_CIELAB": {"L*": 70, "a*": 0, "b*": 2, "C*": 2}, "sunlight_absorbed_by_an_opaque_piece_percent": 60, "daylight_through_a_10_nm_film_percent": 30, "width_of_hyperbolic_range_eV": 0.0, "absorption_of_a_small_sphere_in_water_um2_per_um3": {"400 to 700 nm": 10, "700 to 1350 nm": 2.7}, "mean_interband_ε2_from_800_to_2500_nm": 6.8}, "ground_state": {"method": "r²SCAN+rVV10", "program": "dft", "energy_above_hull_meV_per_atom": 5, "magnetic_order": "none"}, "notes_on_the_results": {"notes": ["In this method it is a semimetal, whose few free carriers depend on how the Fermi level is smeared. Their plasma energy comes out about 0.2 eV (0.4 along a, 0.1 along b and 0.1 along c), which is too rough to count as a value, and the plasmon gets none either.", "Up to 8 eV, the mean ε₂ of the transitions between bands has local peaks of 21 at 0.4 eV, 14 at 2.2 eV and 13 at 3.3 eV. It is already over 1 at 0.3 eV, the lowest energy that is looked at, so no onset is given.", "At 633 nm, depending on the polarisation, it reflects 39% along a, 39% along b and 48% along c, a contrast of 9 points.", "Between 0.5 and 5 eV, a small sphere of it in water absorbs with its most prominent peak at 0.94 eV, where its cross-section for each volume is 5.5 μm² per μm³ and ε is −0.91 + 5.9i for the polarisation that absorbs most. By 5 eV that cross-section has risen further, to 51. The sphere's plasmon needs ε₁ near −3.5 and a small ε₂.", "From 4.29 eV to 5.03 eV, ε₁ is negative for one polarisation and positive for another, and that is the widest of several such stretches. But to count as hyperbolic it has to be larger in size than ε₂ in both, and no such range is 0.05 eV wide. Within that stretch it comes nearest at 4.80 eV, where ε is 1.0 + 8.6i along a, −0.93 + 9.3i along b and −0.09 + 8.5i along c."]}, "run_times": {"this_property": ["r²SCAN+rVV10 single point with independent-particle optics (12 atoms, 240 k-points, 120-point k-mesh for the optics, 176 bands, k·p interpolation between the k-points): 99 s on 16 vCPUs (Intel Xeon)."]}}